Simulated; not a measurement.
{"formula": "NdPO4", "space_group": "P2_1/c", "property": "relaxed structure and ground state", "method": {"name": "MS2", "program": "VASP 6.6.1", "in_general": "The crystal is relaxed with density functional theory in VASP, a plane-wave PAW code, using MS2, a meta-GGA functional, with spin. DFT starts from a learned potential's guess (PET-MAD or PET-OMat) where that lies near the starting structure, and from the starting structure too where the guess goes far. A few collinear magnetic orders are tried wherever a moment survives, and the relaxation keeps the starting symmetry unless such an order lowers it. All this is at 0 K, for perfectly ordered crystals, without zero-point energy, spin–orbit coupling, a Hubbard U or long-range dispersion forces. VASP gives the energies, forces and stresses, and our own optimiser moves the atoms and the cell, with the stress corrected for the finite cutoff. In our tests, runs on one structure settled in states up to 0.17 eV per atom apart, and volumes were up to 8% too small.", "caveats": ["Holding 4f in the core can leave false steps in formation energy against La and Lu, which keep it in the valence. We haven't measured them in MS2. A frozen 4f shell overstates the lanthanides' contraction. In our r²SCAN tests against measured cells, insulators' volumes were typically 2% too large with Pr or Nd and 1 to 2% too small with Dy to Tm, against 0.5% too large with Y, La or Lu.", "Our PAW files hold the 4f electrons of Nd in the core, as those of a trivalent ion, so its 4f moments and levels are left out unless a method treats that shell by name."]}, "notes": ["Nd is calculated as trivalent, with its 4f electrons held in the core, so their moment and levels are left out.", "Holding 4f in the core can leave false steps in formation energy against La and Lu, which keep it in the valence. We haven't measured them in MS2. A frozen 4f shell overstates the lanthanides' contraction. In our r²SCAN tests against measured cells, insulators' volumes were typically 2% too large with Pr or Nd and 1 to 2% too small with Dy to Tm, against 0.5% too large with Y, La or Lu."], "values": {"volume_Å3_per_atom": 12.14, "density_g_per_cm3": 5.45, "formation_energy_eV_per_atom": -3.076, "band_gap_eV": 6.11, "least_direct_gap_eV": 6.18, "magnetic_order_without_4f_moments": "none"}, "structure": {"cell": {"a": 6.367, "b": 6.965, "c": 8.113, "beta": 125.9}, "sites": [["Nd", "4e", 0.1845, 0.158, 0.2842], ["P", "4e", 0.309, 0.6622, 0.1968], ["O", "4e", 0.1157, 0.6679, 0.6185], ["O", "4e", 0.1908, 0.5046, 0.2516], ["O", "4e", 0.3369, 0.6043, 0.0273], ["O", "4e", 0.4129, 0.2125, 0.1255]], "relaxed_in": "MS2", "starting_structure": "a measured one from the Crystallography Open Database", "before_relaxation": {"space_group": "P2_1/c", "cell": {"a": 6.405, "b": 6.95, "c": 8.123, "beta": 126.33}, "sites": [["Nd", "4e", 0.1823, 0.1581, 0.2818], ["P", "4e", 0.309, 0.6626, 0.1963], ["O", "4e", 0.1172, 0.6669, 0.6185], ["O", "4e", 0.1928, 0.5046, 0.2498], ["O", "4e", 0.3326, 0.604, 0.0253], ["O", "4e", 0.4122, 0.2153, 0.1249]]}}, "measured": ["Measured at an unlisted temperature: a = 6.405 Å, b = 6.950 Å, c = 8.123 Å and β = 126.33° (Ni et al., American Mineralogist 80, 21, 1995; COD 9001650). The relaxed volume is the same. In the measured cell, the relaxed fractional coordinates put every atom within 0.03 Å of its measured place."], "notes_on_the_results": {"notes": ["Relaxed NdPO₄: space group P2_1/c, 24 atoms in the primitive cell, 12.14 Å³ per atom, 5.45 g/cm³", "Neighbours: Nd has 9 O at 2.42 to 2.74 Å [1 more O at 3.21 Å]. P has 4 O (1 at 1.53, 2 at 1.54 and 1 at 1.55 Å). O1 has 1 P at 1.55 Å and 3 Nd (1 at 2.54, 1 at 2.65 and 1 at 2.74 Å). O2 has 1 P at 1.54 Å and 2 Nd at 2.43 and 2.47 Å. O3 has 1 P at 1.54 Å and 2 Nd at 2.43 and 2.51 Å. O4 has 1 P at 1.53 Å and 2 Nd at 2.42 and 2.47 Å.", "Formation energy: −3.076 eV per atom, from double hcp Nd (space group P6_3/mmc), black P (space group Cmce; measured enthalpies usually start from red P or else from white P, which lies higher) and O₂ molecules.", "Magnetism: no moments survive from a start with parallel spins. Nd's 4f moment is left out, since its 4f electrons are held in the core.", "Band gap (MS2): 6.11 eV, indirect, from the zone-boundary point k = (0.5, 0, 0) to Γ. The least direct gap is 6.18 eV, at Γ. Here k is in the reciprocal axes of the conventional cell."]}, "run_times": {"this_calculation": ["The learned potential PET-OMat, first guess at the structure, which DFT may not use (24 atoms): 10 s on 4 vCPUs (Intel Xeon).", "VASP, MS2 single point (24 atoms, 3×3×3 k-mesh, spin-polarised, light settings): 6.5 min on 4 vCPUs (AMD EPYC).", "VASP, MS2 single point (24 atoms, 72 k-points): 3.3 min on 16 vCPUs (AMD EPYC).", "The learned potential PET-OMat, finite-difference Hessian to precondition DFT's relaxation (24 atoms): 15 s on 4 vCPUs (AMD EPYC).", "VASP, MS2 relaxation (24 atoms, 3×3×3 k-mesh, 3 steps): 3.8 min on 16 vCPUs (AMD EPYC).", "VASP, MS2 single point with band energies (24 atoms, 36 k-points, bands at 114 k-points): 9.2 min on 16 vCPUs (AMD EPYC).", "Together these used 4.8 vCPU-hours."]}}